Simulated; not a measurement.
{"formula": "Cs2Bi2US6", "space_group": "C2/m", "property": "altermagnetism and spin splitting", "method": {"name": "r²SCAN+rVV10", "program": "dft", "known_error": "Its classing of a given order agreed with a second analysis for all 137 antiferromagnets in our tests, so it is as sure as the calculated order and structure."}, "notes": ["These values belong to the calculated collinear order, which may well not be the real one, and another order would have others.", "In the calculated order, spins are opposed in all of the U–U pairs at 7.06 Å and in none at 7.09 Å. The real crystal's pattern can be another.", "The values leave out spin–orbit coupling.", "The remaining notes are on the crystal's structure and ground state.", "A partly filled 5f shell has several states in r²SCAN, and a calculation can end in one that is up to 0.1 eV per atom above the lowest, with another gap and another ranking of the magnetic orders.", "The moments on uranium are the spins alone, without the orbital moment, which opposes the spin and is usually as large or larger. The real moments on uranium, and their order, may be quite different, or they may vanish.", "r²SCAN puts the filled 5f levels of uranium too high and the empty ones too low, so the real gap may be much wider than r²SCAN's.", "The ground state's two gaps alone don't show whether spin–orbit coupling has inverted the bands.", "With spin–orbit coupling a gap in r²SCAN+rVV10 is usually too narrow, unless the bands are inverted, so it needn't be nearer the real one than the gap without.", "r²SCAN+rVV10 can choose the wrong magnetic order, or give one to a crystal that really has none."], "structure": {"cell": {"a": 7.088, "b": 12.218, "c": 8.525, "beta": 106.63}, "sites": [["Cs", "4g", 0, 0.1705, 0], ["Bi", "4h", 0, 0.3325, 0.5], ["U", "2c", 0, 0, 0.5], ["S", "4i", 0.2581, 0, 0.317], ["S", "8j", 0.2261, 0.1611, 0.6847]], "relaxed_in": "r²SCAN+rVV10", "starting_structure": "a calculated one from the Alexandria database"}, "values": {"is_altermagnet": false, "largest_spin_moment_within_a_sphere_μB": 1.92}, "ground_state": {"method": "r²SCAN+rVV10", "program": "dft", "energy_above_hull_meV_per_atom": 0, "magnetic_order": "antiferromagnetic"}, "notes_on_the_results": {"notes": ["It isn't an altermagnet, since a translation takes one spin's atoms to the other's, which makes the two spins' bands the same at every k-point. None of the orders that were searched is one.", "The remaining notes are on the crystal's structure and ground state.", "The spins lie 7.1 Å or more apart and hardly couple, so they would be paramagnetic at all but the lowest temperatures."]}}